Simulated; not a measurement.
{"property": "core-level binding energies and their shifts (XPS)", "surface": "hydroxylated bixbyite In₂O₃(111), with 3.4 bridging OH per nm²", "species": "What this step leaves on the surface.", "step": "First ligand exchange, on hydroxylated bixbyite In₂O₃(111), with 3.4 bridging OH per nm²: SiH₂(NEt₂)₂ binds at O–H and loses NEt₂ as HNEt₂", "equation": "O–H* + SiH₂(NEt₂)₂ → O–SiH₂(NEt₂)* + HNEt₂", "notation": "A star marks what is bound to the surface. NEt₂ is diethylamido.", "molecules": ["SiH₂(NEt₂)₂, bis(diethylamino)silane (BDEAS)", "HNEt₂, diethylamine"], "structure_from": "r²SCAN+rVV10 in our DFT code relaxed it, after a search with a learned potential. In that functional the step's energy is -1.42 eV, where a negative one is downhill. That doesn't show that the step occurs, and the product may have lower forms.", "series": ["Core levels after a step on several surfaces: SiH₂(NEt₂)₂ binds at X–H and loses NEt₂ as HNEt₂, changing the surface", "Core levels after a step on hydroxylated bixbyite In₂O₃(111), with 3.4 bridging OH per nm²: SiH₂L₂ binds at O–H and loses L as HL, changing the ligand L"], "slab": "The slab was cut from the bulk crystal, with 3 trilayers, of which the lowest is held. Water was split on it, at places that were sought with the learned potential PET-MAD and ranked in r²SCAN+rVV10. Its back has the same ending, which is held too. Here its cell has 78 O, 48 In, 23 H, Si, 4 C and N in all, on 1.78 nm², which makes 0.56 of the added species per nm².", "definition": "A binding energy is the energy that takes one electron out of that atom's core shell, with the other electrons relaxed and the nuclei held, as in the main line of an X-ray photoelectron spectrum (XPS). It counts from the clean face's vacuum level, with the substrate's own lines held where they are on the clean face, as spectra are aligned in practice. A measured spectrum counts from the sample's Fermi level, and so lies several eV lower, so it's the distances between the lines here, the substrate's included, that compare with one. A shift is this line less the other, so that a positive one is a higher binding energy. Its initial-state part is the change in the depth of the shell's Kohn–Sham level without a hole, and its final-state part is the rest, which is negative where the hole is better screened. Satellites, multiplets and vibrations are left out.", "method": "Plane-wave PAW DFT in VASP 6.6.1, in r²SCAN, HSE06 and PBEsol, all on that one structure, with a cutoff of 450 eV, real-space projectors, Gaussian smearing of 0.05 eV, the Γ point, and the Coulomb kernel cut off across the vacuum. The PAW files are O, In_d, H, Si_GW, C and N_GW. Each energy is the difference of two self-consistent total energies, with and without the hole (ΔSCF). The hole is spherical and has no spin, and the rest of the core is frozen. The runs have no spin. The electron leaves the slab. Our own classical correction turns the thin slab, with a hole in every cell, into a thick solid with one hole. It treats the hole as a charge in a layered dielectric (after Komsa and Pasquarello, Phys. Rev. Lett. 110, 095505, 2013), whose permittivity is the slab's own answer to a field in r²SCAN. With a hole the bands' fillings are held, with few or no empty bands, so VASP's warnings of too few bands and of their order are expected. The energy is minimised until a step gains under 3 meV, or for at most 16 steps (twice, if those still gain over 30), in PBEsol from the ground state's orbitals, and then in each other functional from the last one's. That aims at the state which grows out of the ground state, though where the hole pulls an empty level down, electrons can drift into it. Charges are Bader's, from critic2, and count the hole's own. They're only a rough guide to a shift, since a hole makes its atom's basin swell, and the border between two atoms of one element moves easily. So a species' gain of Bader electrons overstates what the hole draws from the slab, most of all where its atom is bonded to the surface. A bond here is a distance within about 0.4 Å of the sum of two covalent radii. For H that is 0.3 Å, so a line's fragment may be named without an H that bridges to the surface.", "scale": "The calculation gives only differences, so each functional is made to match one measured line of each element, which no shift depends on: Si 2p3/2 at 107.1 eV in SiH4 gas (our estimate from the 107.3 eV that Ozaki et al., 2016 give for Si 2p, which we take for the doublet's centre); N 1s at 405.52 eV in NH3 gas (as given by Jana and Herbert, 2023); C 1s at 290.84 eV in CH4 gas (as given by Wang and Chong, 2025); In 3d5/2 at 443.9 eV from the Fermi level in indium (as given by the X-Ray Data Booklet), with HSE06 made to match r²SCAN on InMe3 gas instead; O 1s at 539.9 eV in H2O gas (as given by Ozaki et al., 2016). ", "known_errors": "Our lab check was on OH, water and small molecules on oxides, half of them on TiO₂. r²SCAN missed 14 measured shifts between two lines of one element in one sample by 0.30 eV on average, or 11% of their mean size (HSE06 by 0.31 eV and PBEsol by 0.29 eV), and by 1.1 at most, and had the right sign in 14 of the 14 of 0.2 eV or more. It missed 4 distances between lines of unlike elements by 0.34 eV on average, or 0.16% (HSE06 by 0.26 eV and PBEsol by 0.53 eV), and by 0.5 at most. That met our own marks. It had no case like this one, with such a species on this sort of substrate, so these values' errors may be larger. The scale of In is set in a metallic crystal, and carries over to other materials less well. On such scales r²SCAN's binding energies of gases were off from measurements by -0.1 to +0.1 eV for Sn, -1.2 to -0.3 eV for Ti, -1.1 to -0.3 eV for Cr, +0.3 to +0.4 eV for Fe and +0.2 to +0.9 eV for Co (at most 0.3%), and no other element was tested. A distance between such a line and another element's has that error too, and shifts between like compounds should be surer. On the molecules by which we chose the PAW files, r²SCAN's shifts differed on average from those of all-electron PySCF, whose whole core relaxes, by 0.18 eV for Si (7%; 6 molecules; 0.11 eV in the final-state part alone), 0.04 eV for N (1%; 8 molecules; 0.02 eV in the final-state part alone), 0.05 eV for C (1%; 10 molecules; 0.03 eV in the final-state part alone), 0.04 eV for In (2%; 3 molecules; 0.08 eV in the final-state part alone) and 0.03 eV for O (2%; 8 molecules; 0.05 eV in the final-state part alone). In tests on a few insulators and semiconductors, a line moved by 0.03 eV on average and 0.16 at most with the holes twice as far apart, at the same coverage (21 holes, in PBEsol); by 0.03 eV on average and 0.10 at most with a thicker slab (9 holes, in PBEsol); by 0.01 eV on average and 0.08 at most with a finer k-mesh (15 holes, in PBEsol); by 0.03 eV on average and 0.13 at most with a cutoff of 600 eV and exact projectors (9 holes, in r²SCAN). Between our thin slabs of one compound, the distance of the substrate's own lines from each other varies by up to about 0.4 eV (0.7 in SrTiO₃). No shift of a surface species from a free molecule was checked against measurements, and such a one also has the error of the face's vacuum level. The lines are for this coverage, and include the field of the species in the other cells. In three PBEsol tests outside metals, a quarter of the coverage moved a line by 0.14 to 0.37 eV, or 14 to 27% of the species' change to the vacuum level. A line also depends on its structure: bonds 0.02 Å shorter moved one molecule's Hf 4f by 0.22 eV.", "substrate": {"about": "Its own lines are of a hole on one atom near the clean slab's middle, which is only 4 Å under its outermost atoms, moved by their initial-state shifts to the mean of that element's atoms there.", "binding_energy_eV": {"In 3d5/2": {"r²SCAN": 448.24, "HSE06": 448.26, "PBEsol": 448.19}, "O 1s": {"r²SCAN": 533.87, "HSE06": 533.83, "PBEsol": 534.06}}, "standard_deviation_of_those_atoms'_levels_in_r²SCAN_eV": {"In": 0.26, "O": 0.22}, "electronic_permittivity_in_the_slab's_middle_in_r²SCAN": 4.3, "change_of_the_vacuum_level_from_the_clean_face's_in_r²SCAN_eV": 0.06}, "lines": [{"line": "Si 2p3/2", "atom": "Si1", "which_is": "Si in C4H12NSi, bonded to 2 H and N, and to O of the surface", "atoms_like_it_with_itself": 1, "bond_lengths_ang": {"H": [1.49, 1.5], "N": [1.79], "surface O": [1.59]}, "height_over_the_clean_face's_outermost_heavy_atom_ang": 1.4, "binding_energy_eV": {"r²SCAN": 105.24, "HSE06": 105.27, "PBEsol": 105.16}, "shifts": [{"from": "free SiH2(NEt2)2's Si bonded to 2 H and 2 N", "eV": {"r²SCAN": -0.88, "HSE06": -0.89, "PBEsol": -0.9}, "initial-state_part_in_r²SCAN_eV": 0.1, "final-state_part_in_r²SCAN_eV": -0.98}], "in_r²SCAN": {"bader_charge_without_and_with_the_hole_e": [2.89, 2.47], "species'_gain_of_bader_electrons_with_the_hole": 0.36, "correction_for_the_hole's_images_already_included_eV": 2.03}}, {"line": "N 1s", "atom": "N2", "which_is": "N in C4H12NSi, bonded to 2 C and Si, and to In of the surface", "atoms_like_it_with_itself": 1, "bond_lengths_ang": {"C": [1.49, 1.5], "Si": [1.79], "surface In": [2.47]}, "height_over_the_clean_face's_outermost_heavy_atom_ang": 1.1, "binding_energy_eV": {"r²SCAN": 403.08, "HSE06": 403.14, "PBEsol": 403.22}, "shifts": [{"from": "free SiH2(NEt2)2's N bonded to 2 C and Si", "eV": {"r²SCAN": -0.46, "HSE06": -0.43, "PBEsol": -0.49}, "initial-state_part_in_r²SCAN_eV": 0.89, "final-state_part_in_r²SCAN_eV": -1.35}], "in_r²SCAN": {"bader_charge_without_and_with_the_hole_e": [-1.46, -1.31], "species'_gain_of_bader_electrons_with_the_hole": 0.23, "correction_for_the_hole's_images_already_included_eV": 2.04}}, {"line": "C 1s", "atom": "C3", "which_is": "C in C4H12NSi, bonded to 2 H, N and C", "atoms_like_it_with_itself": 2, "bond_lengths_ang": {"H": [1.09, 1.1], "N": [1.5], "C": [1.52]}, "height_over_the_clean_face's_outermost_heavy_atom_ang": 1.9, "binding_energy_eV": {"r²SCAN": 289.99, "HSE06": 290.03, "PBEsol": 290.0}, "shifts": [{"from": "free SiH2(NEt2)2's C bonded to 2 H, N and C", "eV": {"r²SCAN": -1.17, "HSE06": -1.17, "PBEsol": -1.19}, "initial-state_part_in_r²SCAN_eV": -0.07, "final-state_part_in_r²SCAN_eV": -1.1}], "in_r²SCAN": {"bader_charge_without_and_with_the_hole_e": [0.26, -0.78], "species'_gain_of_bader_electrons_with_the_hole": 0.17, "range_of_the_like_atoms'_initial-state_shifts_from_this_one_eV": [0.0, 0.2], "correction_for_the_hole's_images_already_included_eV": 2.1}}, {"line": "C 1s", "atom": "C4", "which_is": "C in C4H12NSi, bonded to 3 H and C", "atoms_like_it_with_itself": 2, "bond_lengths_ang": {"H": [1.09, 1.09, 1.09], "C": [1.52]}, "height_over_the_clean_face's_outermost_heavy_atom_ang": 2.0, "binding_energy_eV": {"r²SCAN": 289.07, "HSE06": 289.08, "PBEsol": 289.08}, "shifts": [{"from": "free SiH2(NEt2)2's C bonded to 3 H and C", "eV": {"r²SCAN": -1.13, "HSE06": -1.13, "PBEsol": -1.15}, "initial-state_part_in_r²SCAN_eV": -0.18, "final-state_part_in_r²SCAN_eV": -0.95}], "in_r²SCAN": {"bader_charge_without_and_with_the_hole_e": [-0.03, -1.1], "species'_gain_of_bader_electrons_with_the_hole": 0.13, "range_of_the_like_atoms'_initial-state_shifts_from_this_one_eV": [0.0, 0.32], "correction_for_the_hole's_images_already_included_eV": 2.13}}, {"line": "In 3d5/2", "atom": "In5", "which_is": "surface In bonded to 5 O, and to N of the species", "atoms_like_it_with_itself": 1, "bond_lengths_ang": {"O": [2.12, 2.15, 2.2, 2.24, 2.31], "species N": [2.47]}, "height_over_the_clean_face's_outermost_heavy_atom_ang": -1.3, "binding_energy_eV": {"r²SCAN": 448.45, "HSE06": 448.47, "PBEsol": 448.36}, "shifts": [{"from": "the substrate's own line", "eV": {"r²SCAN": 0.2, "HSE06": 0.21, "PBEsol": 0.18}, "initial-state_part_in_r²SCAN_eV": 0.21, "final-state_part_in_r²SCAN_eV": -0.01}], "in_r²SCAN": {"bader_charge_without_and_with_the_hole_e": [1.9, 2.3], "correction_for_the_hole's_images_already_included_eV": 1.79}}, {"line": "O 1s", "atom": "O6", "which_is": "surface O bonded to In, and to Si of the species", "atoms_like_it_with_itself": 1, "bond_lengths_ang": {"In": [2.11], "species Si": [1.59]}, "height_over_the_clean_face's_outermost_heavy_atom_ang": 0.6, "binding_energy_eV": {"r²SCAN": 534.59, "HSE06": 534.5, "PBEsol": 534.68}, "shifts": [{"from": "the substrate's own line", "eV": {"r²SCAN": 0.72, "HSE06": 0.68, "PBEsol": 0.62}, "initial-state_part_in_r²SCAN_eV": -0.3, "final-state_part_in_r²SCAN_eV": 1.02}], "in_r²SCAN": {"bader_charge_without_and_with_the_hole_e": [-1.51, -0.86], "correction_for_the_hole's_images_already_included_eV": 1.95}}], "agreement_of_the_functionals": {"shifts_whose_sign_they_agree_on": 6, "shifts_whose_sign_they_disagree_on": 0, "their_mean_span": "0.04 eV, or 6% of the shifts' mean size"}, "clean_face's_top_atoms'_binding_energies_in_r²SCAN_eV": ["O bonded to H and 2 In, 0.0 Å deep: 535.39", "In bonded to 6 O, 1.2 Å deep: 448.66", "O bonded to H and 3 In, 0.3 Å deep: 536.43", "O bonded to 3 In, 0.8 Å deep: 533.67", "In bonded to 5 O, 1.3 Å deep: 448.44", "O bonded to 4 In, 2.2 Å deep: 533.57", "O bonded to 4 In, 1.9 Å deep: 534.00", "In bonded to 5 O, 1.7 Å deep: 448.78"], "structure": {"about": "In Å, with z along the outward normal. The atoms with lines are numbered, and the rest of the species and the slab's nearest atoms follow.", "cell_ang": [[14.324, 0.0, 0.0], [-7.162, 12.405, 0.0], [0.0, 0.0, 24.0]], "atoms": ["Si1 0.00 0.00 0.00", "N2 -1.66 -0.60 -0.30", "C3 -2.58 0.26 0.51", "C4 -4.03 -0.16 0.57", "In5 -2.04 -0.33 -2.73", "O6 1.07 -0.82 -0.84", "H 0.25 -0.06 1.47", "H -0.13 1.45 -0.35", "C -1.62 -2.47 1.43", "C -1.82 -2.05 -0.02", "H -0.60 -2.29 1.77", "H -2.30 -1.96 2.11", "H -1.81 -3.54 1.52", "H -1.09 -2.58 -0.65", "H -2.81 -2.35 -0.36", "H -2.18 0.33 1.53", "H -2.51 1.26 0.07", "H -4.16 -1.16 1.01", "H -4.49 -0.15 -0.41", "H -4.56 0.55 1.21", "In 1.77 -0.19 -2.72", "O -3.93 -1.21 -2.39", "O -0.14 0.36 -3.44", "O -2.21 1.82 -2.27", "O -2.33 -0.33 -4.95", "O -1.67 -2.55 -3.23", "H 3.31 -1.43 -0.88", "In -0.24 2.57 -2.63", "O -5.53 1.45 -2.11", "O 1.74 1.94 -2.23", "O 3.58 -1.43 -1.81", "In -5.76 -0.45 -3.07", "In 0.08 -3.68 -3.19", "In -3.83 -3.12 -3.19", "O 1.57 -2.12 -3.67", "H -7.42 -1.25 -0.81", "In -0.44 0.79 -5.54", "O -7.48 -1.38 -1.76", "In -4.01 2.83 -2.71", "In -1.77 -2.29 -5.66"]}, "run_times": ["the ground state of a slab in VASP, in PBEsol and then r²SCAN and then HSE06, with its answer to a field (155 atoms): 4,770 s on 16 vCPUs (AMD EPYC).", "a core hole of a slab in VASP, in PBEsol and then r²SCAN and then HSE06, 6 runs (155 atoms): 2,856 to 5,253 s each on 16 vCPUs (AMD EPYC, Intel Xeon)."]}